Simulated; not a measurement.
{"formula": "Cs6MoP4", "space_group": "P6_3mc", "property": "orbital make-up of the electronic states", "method": {"name": "r²SCAN+rVV10, with Löwdin's projections of the states", "program": "our DFT code", "known_error": "In our tests on 61 crystals, our DFT code and VASP agreed within 0.05 eV on a centre and 1 point on a share nine times in ten, but another choice of orbitals often changes a share by 10 to 60% of itself, and typically moves a centre by 0.1 eV, or by 0.3 for an early metal's d and 0.7 for a metal's p."}, "notes": ["Our DFT code projects the states on free atoms' orbitals, made orthogonal by Löwdin's method, and our own script averages over energy, so counts and shares are approximate.", "A shell's centre is the mean energy of the middle 80% of its filled states, over all its element's atoms, and its marks are the means around their 10% and 90% points. Its count includes its share of the bonds, so a formally empty shell has one too.", "Energies are from the valence-band top, and states are counted down to −17 eV. A shell may have gaps between its marks, so its centre is a mean and needn't be a level. Weight in a distant band can pull a mark far out, and the centre too.", "The shares of the highest filled and the lowest empty state are means over any states that are degenerate with them. Those within 0.3 eV can differ, since a flatter band nearby can outweigh that state.", "The empty d shell of Cs isn't projected on, so the other atoms' shares take in part of that weight.", "These states are calculated without spin–orbit coupling, which would split Cs 5p."], "caution": "Some of these results are doubtful; see the notes after them.", "structure": {"cell": {"a": 10.652, "c": 8.662}, "sites": [["Cs", "6c", 0.1455, 0.8545, 0], ["Cs", "6c", 0.4626, 0.5374, 0.3096], ["Mo", "2b", "1/3", "2/3", 0.7095], ["P", "2b", "1/3", "2/3", 0.9752], ["P", "6c", 0.214, 0.786, 0.6258]], "relaxed_in": "r²SCAN+rVV10", "starting_structure": "a calculated one from the Alexandria database"}, "values": {"filled_shells": {"Cs 5p": {"electrons_per_atom": 5.9, "centre_eV": -9.78, "lower_mark_eV": -10.5, "upper_mark_eV": -9.0}, "Mo 4d": {"electrons_per_atom": 5.1, "centre_eV": null, "lower_mark_eV": null, "upper_mark_eV": -2.3}, "P 3p": {"electrons_per_atom": 4.3, "centre_eV": -1.52, "lower_mark_eV": -2.5, "upper_mark_eV": -0.4}}, "shares_within_0.3_eV_of_the_valence_band_top_percent": {"P 3p": 92, "the rest": 8}, "shares_within_0.3_eV_of_the_conduction_band_bottom_percent": {"Mo 4d": 16, "P 3p": 6, "the rest": 78}, "shares_of_the_highest_filled_state_percent": {"P 3p": 95, "the rest": 5}, "shares_of_the_lowest_empty_state_percent": {"Mo 4d": 17, "P 3p": 1, "the rest": 82}}, "ground_state": {"method": "r²SCAN+rVV10", "program": "our DFT code", "energy_above_hull_meV_per_atom": 0, "magnetic_order": "none"}, "notes_on_the_results": {"notes": ["Part of Mo 4d lies far down, among the s bands, which pull its lower mark down to −5.8 eV, and can pull its centre too, which comes out at −2.47 eV, so neither is given as a value.", "The highest energy at which Cs 5p holds most of the states is −8.90 eV, with no empty range between that and the next filled states.", "The rest of the states lies in shells that aren't named, such as most elements' outer s, or in no orbital, as between the atoms. At the conduction-band bottom it is so large that the named shells are a poor description. Most metals' empty p shells aren't projected on, so their neighbours' counts and shares take in part of that weight.", "The remaining notes are on the crystal's structure and ground state.", "At its size, the gap in r²SCAN+rVV10 is typically 20 to 40% too narrow, by our tests, and can be under half the real one."]}, "run_times": {"this_property": ["Our DFT code, r²SCAN+rVV10 single point with density of states (22 atoms, 4×4×4 k-mesh, 252-point k-mesh for the density of states): 74 s on 16 vCPUs (AMD EPYC)."]}}